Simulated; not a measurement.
{"formula": "Sr2CoTeO6", "space_group": "P-1", "property": "dielectric response", "method": {"name": "r²SCAN+U (U = 2.3 eV on Co) finite displacements for the vibrations and the Born charges, by forces and Berry phases, and HSE06 perturbation theory for the electronic permittivity, at 0 K, in its magnetic order", "program": "dft", "known_error": "In our tests of this method on magnetic insulators in which HSE06 gave a value, most of them with a U, the electronic permittivity was typically 5% from the measured one (12 crystals, whose mean errors reached 10%), and the static one typically 7% (15, many measured at room temperature, whose mean errors reached 21%)."}, "notes": ["Perturbation theory here doesn't take r²SCAN with spin, so the electronic permittivity is HSE06's, on the same structure.", "The indices and the reflectance, at normal incidence, hold well below the gap and above the vibrations, and the polarisability is by Clausius and Mossotti's relation. A single permittivity is a mean over directions, and the single index and the reflectance follow from the mean electronic permittivity. The principal indices are listed lowest first, and the birefringence is their spread.", "Tensors have x along a and y in the plane of a and b, and a Born tensor is that of the atom at its site's listed position, with a row for each direction of the field. An element's sites are numbered in the structure's order.", "The listed frequencies are harmonic, at Γ and transverse, with each degenerate set given once. Stability away from Γ wasn't calculated.", "The values leave out spin–orbit coupling.", "The remaining notes are on the crystal's structure and ground state.", "In our tests on oxides, the gap in r²SCAN with a U missed measured ones by 0.5 eV on average, and was about as often too wide as too narrow.", "r²SCAN+U can choose the wrong magnetic order, or give one to a crystal that really has none.", "With a U, an order of the d orbitals can distort a crystal far more than it really does."], "values": {"static_permittivity": 15.2, "electronic_permittivity": 3.8, "ionic_permittivity": 11.4, "refractive_index": 1.95, "principal_refractive_indices": [1.942, 1.949, 1.956], "birefringence": 0.014, "reflectance_below_the_gap": 0.104, "electronic_polarisability_Å3_per_formula_unit": 14.5, "static_permittivity_tensor": [[16.8, 2.2, 1.5], [2.2, 15.5, 0.6], [1.5, 0.6, 13.4]], "electronic_permittivity_tensor": [[3.79, -0.01, -0.02], [-0.01, 3.8, 0], [-0.02, 0, 3.81]], "born_charges_e": [{"site": "Sr", "mean": 2.54, "tensor": [[2.5, -0.03, -0.03], [-0.01, 2.54, -0.02], [-0.08, 0.04, 2.56]]}, {"site": "Co", "mean": 2.58, "tensor": [[2.61, 0.06, -0.08], [0.01, 2.55, 0.13], [0.13, -0.08, 2.57]]}, {"site": "Te", "mean": 5.02, "tensor": [[5.03, -0.05, 0.16], [0.01, 5.03, -0.14], [-0.15, 0.15, 5.0]]}, {"site": "O1", "mean": -2.11, "tensor": [[-2.4, -0.3, 0.5], [-0.35, -1.88, 0.24], [0.51, 0.2, -2.06]]}, {"site": "O2", "mean": -2.11, "tensor": [[-1.71, 0.01, 0.01], [0.05, -2.6, -0.51], [0.04, -0.54, -2.03]]}, {"site": "O3", "mean": -2.11, "tensor": [[-2.22, 0.31, -0.52], [0.3, -1.86, 0.29], [-0.46, 0.27, -2.25]]}], "infrared_active_frequencies_cm-1": [130, 149, 161, 211, 220, 225, 259, 273, 323, 355, 370, 381, 638, 652, 657], "permittivity_that_each_adds": [3.09, 1.32, 0.86, 1.07, 1.06, 1.08, 0.13, 0.06, 0.01, 0.55, 0.67, 0.72, 0.3, 0.26, 0.25], "other_optical_frequencies_cm-1": [51, 61, 129, 150, 154, 197, 396, 414, 427, 556, 558, 730], "highest_polar_longitudinal_frequency_cm-1": 747}, "measured": ["Measured on Sr2CoTeO6 (P21/c): highest zone-centre phonon 753 cm⁻¹ (powder, 295 K, unpolarised Raman scattering)."], "structure": {"cell": {"a": 5.603, "b": 5.613, "c": 5.614, "alpha": 60.35, "beta": 60.73, "gamma": 60.29}, "sites": [["Sr", "2i", 0.2481, 0.2507, 0.2528], ["Co", "1a", 0, 0, 0], ["Te", "1h", 0.5, 0.5, 0.5], ["O", "2i", 0.2196, 0.3017, 0.7203], ["O", "2i", 0.2454, 0.7829, 0.6956], ["O", "2i", 0.3176, 0.7368, 0.2037]], "relaxed_in": "r²SCAN+U (U = 2.3 eV on Co)", "starting_structure": "a calculated one from the Alexandria database"}, "ground_state": {"method": "r²SCAN+U", "program": "dft", "energy_above_hull_meV_per_atom": 0, "magnetic_order": "antiferromagnetic"}, "notes_on_the_results": {"notes": ["Of the 11.4 that the ions add to the mean permittivity, 3.09 comes from the vibration at 130 cm⁻¹ (kinetic energy 59% Sr, 22% O and 16% Te), 1.32 from that at 149 cm⁻¹ (60% Sr, 16% Te and 16% O) and 1.08 from that at 225 cm⁻¹ (63% Co and 32% O). The polar vibrations' mean frequency, weighted by what each adds and taken over inverse squares, is 178 cm⁻¹.", "The lowest optical vibration's kinetic energy is 93% O, and the highest one's 100% O.", "The structure's symmetry forbids piezoelectricity.", "For comparison, the crystal was relaxed again and calculated wholly in PBEsol, with a U of 3.32 eV on Co. Its volume there is 1.0% smaller. Its gap on the k-mesh is then 1.82 eV. That gives a mean electronic permittivity of 4.63 and a static one of 17.0, with the lowest vibration at 65 cm⁻¹. That relaxation, and any run in PBEsol with phonons or Berry phases, count in this record's times, but not in its values.", "The remaining notes are on the crystal's structure and ground state.", "The crystal's relaxation began in space group C2/m with 10 atoms in the primitive cell, and didn't keep that symmetry."]}, "run_times": {"this_property": ["r²SCAN+U finite-difference Γ-point phonons with their ground state (20 atoms, 64 k-points, spin-polarised): 24 min on 16 vCPUs (Intel Xeon).", "r²SCAN+U single point with Berry-phase polarisation, 31 runs (20 atoms, 100 k-points, spin-polarised): 39 s to 1.7 min each on 16 vCPUs, summing to 30 min.", "HSE06 single point (20 atoms, 24 k-points, spin-polarised): 11 min on 16 vCPUs (Intel Xeon).", "HSE06 DFPT permittivity and Born charges with their ground state (20 atoms, 24 k-points, further k-points of its own for the field's response, spin-polarised): 7.6 min on 32 vCPUs (Intel Xeon).", "PBEsol+U single point, 4 runs (20 atoms, spin-polarised): from 9 s (24 k-points, light settings) to 20 s (36 k-points) on 4 vCPUs (AMD EPYC), summing to 58 s.", "PBEsol+U single point (20 atoms, 150 k-points, spin-polarised): 26 s on 16 vCPUs (AMD EPYC).", "PBEsol+U search for the lowest filling of the orbitals, 2 runs (20 atoms, 12 k-points, spin-polarised, light settings): 8 to 67 s each on 4 vCPUs (AMD EPYC).", "PBEsol+U relaxation (20 atoms, 36 k-points, spin-polarised, 5 steps): 12 s on 16 vCPUs (AMD EPYC).", "PBEsol+U single point with band energies, 2 runs (20 atoms, 150 k-points, spin-polarised): 22 s (bands at 16 k-points) and 37 s (bands at 147 k-points) on 16 vCPUs (AMD EPYC).", "PBEsol+U DFPT Γ-point phonons, permittivity and Born charges with their ground state (20 atoms, 64 k-points, 64-point k-mesh for the field's response in a reduced basis, spin-polarised): 63 min on 16 vCPUs (Intel Xeon).", "Together these used 39 vCPU-hours."]}}